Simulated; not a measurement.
{"formula": "CaNi2F6", "space_group": "P-31m", "property": "relaxed structure and formation energy", "method": {"name": "r²SCAN+U (U = 2.4 eV on Ni)", "program": "dft", "known_error": "On oxides and halides with a U in our tests, it missed measured formation enthalpies by 0.03 eV per atom and volumes by 1% on average. Its competing phases and elements may have used any of our builds. Put on one zero, their energies agreed within 0.13 meV per atom in nine of ten, but about one magnetic run in fifty ended in another state."}, "notes": ["A learned potential took the relaxation's first steps, and DFT finished it. No distortion of lower symmetry was looked for, except any that an order of spins or orbitals brings, so the crystal may be unstable against one.", "The hull is built from a list of measured and predicted phases of these elements, in the same method. Most of those were relaxed by a learned potential and then loosely by DFT, which in a few left the potential's cell as it was.", "The energies of the metals with a U, and of O₂, F₂ and Cl₂, each have a shift that is fitted to measured formation enthalpies.", "In our tests on fluorides of Cr and Co, the method favoured the metal's higher valence by about 0.2 eV per metal atom, which bears on the energy above the hull.", "The formation energy is relative to fcc Ca, Ni's fitted energy and F₂'s fitted energy.", "Our list of phases has no other structure of this formula, so none was compared.", "In our tests on five chlorides and bromides, the gap in r²SCAN with a U was up to 1.5 eV too narrow. We have tested no fluoride, whose gap may be several eV too narrow.", "r²SCAN+U can choose the wrong magnetic order, or give one to a crystal that really has none."], "caution": "Some of these results are doubtful; see the notes after them.", "values": {"formation_energy_eV_per_atom": -2.943, "energy_above_hull_meV_per_atom": 15, "band_gap_eV": 5.29, "gap_is_direct": true, "least_direct_gap_eV": 5.29, "density_g_per_cm3": 3.95, "volume_Å3_per_atom": 12.7, "magnetic_order": "ferromagnetic", "kind_of_order_is_decided_in_this_method": false, "net_moment_μB_per_formula_unit": 4.0, "dimensions_of_bonding": 3, "is_polar": false, "nearest_neighbours_Å": {"Ni–F": 2.01, "Ca–F": 2.28}, "neighbours": {"Ca": "6 F at 2.28 Å [CaF₆ octahedron]", "Ni": "6 F at 2.01 Å [NiF₆ octahedron, angles 83 to 93°]", "F": "2 Ni at 2.01 Å (97° apart) and 1 Ca at 2.28 Å"}, "shortest_distances_of_other_pairs_Å": {"Ni–Ni": 3.0, "Ca–Ni": 3.87}, "lowest_mixture_of_other_formulas": [{"formula": "NiF2", "space_group": "P4_2/mnm", "share_of_atoms": 0.667, "formation_energy_eV_per_atom": -2.309, "structure_is_from": "the Materials Project"}, {"formula": "CaF2", "space_group": "Fm-3m", "share_of_atoms": 0.333, "formation_energy_eV_per_atom": -4.259, "structure_is_from": "the Materials Project"}], "energy_above_that_mixture_meV_per_atom": 15}, "structure": {"cell": {"a": 5.188, "c": 4.902}, "sites": [["Ca", "1a", 0, 0, 0], ["Ni", "2d", "1/3", "2/3", 0.5], ["F", "6k", 0.3525, 0, 0.2765]], "relaxed_in": "r²SCAN+U (U = 2.4 eV on Ni)", "before_relaxation": {"source": "a calculated one from the Alexandria database", "space_group": "P-31m", "cell": {"a": 5.251, "c": 4.921}, "sites": [["Ca", "1a", 0, 0, 0], ["Ni", "2d", "1/3", "2/3", 0.5], ["F", "6k", 0.3527, 0, 0.2762]]}}, "notes_on_the_results": {"notes": ["Another state ties with parallel spins, which are shown by convention.", "Through its 6 F, Ca shares corners with 12 Ni. Through its 6 F, Ni shares edges with 3 Ni, and corners with 6 Ca.", "The relaxed crystal is itself among the listed phases, one from Alexandria.", "The magnetic order is undecided, since the lowest states are too close to rank with confidence.", "The gap depends on the order: in r²SCAN+U and on the same k-points, another state, with opposed spins and no net moment, has a gap that is 0.09 eV wider.", "Occupations of the d shells' natural orbitals, out of 1 for each spin, with U = 2.4 eV on Ni: Ni, majority 1.00 × 5 and minority 1.00 × 3, 0.10 × 2.", "The band gap is direct, at L. Both edges of the gap belong to the minority spin. The conduction bands are as low at a point near k = (0.33, 0.33, 0.35), to within 0.01 eV. Here k is in the reciprocal axes of the conventional cell."]}, "run_times": {"relaxation_and_ground_state": ["The learned potential PET-OMat, first guess at the structure, which DFT may not use (9 atoms): 11 s on 4 vCPUs (AMD EPYC).", "r²SCAN+U single point, 13 runs: from 5 s (9 atoms, 96 k-points, light settings) to 14 s (9 atoms, 392 k-points, spin-polarised) on 4 vCPUs (AMD EPYC), summing to 2.1 min.", "r²SCAN+U single point, 2 runs (spin-polarised): 8 s (18 atoms, 196 k-points) and 13 s (36 atoms, 48 k-points, light settings) on 16 vCPUs (AMD EPYC).", "r²SCAN+U relaxation (9 atoms, 96 k-points, spin-polarised, 6 steps): 12 s on 4 vCPUs (AMD EPYC).", "r²SCAN+U single point with band energies, 2 runs (9 atoms, 392 k-points, spin-polarised): 8 s (bands at 84 k-points) and 9 s (bands at 64 k-points) on 16 vCPUs (AMD EPYC).", "r²SCAN+U single point with band energies (9 atoms, 392 k-points, bands at 12 k-points, spin-polarised): 13 s on 4 vCPUs (AMD EPYC).", "Together these used 21 vCPU-minutes."]}}